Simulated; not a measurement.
{"formula": "YZnAsO", "space_group": "P4/nmm", "property": "phonon spectrum", "method": {"name": "harmonic phonons by finite displacements in r²SCAN", "program": "The DFT code for the forces and phonopy 4.13 for the interpolation, with our own scripts for the force constants and sums", "known_error": "In our tests of r²SCAN on insulators without moments, the highest optical frequency at Γ, without any longitudinal shift, was typically 1.3% from the measured one (91 crystals) and the entropy at 298 K 1.2% (62), with nine in ten within about 6 and 4%, but one soft polar mode was 30% too low."}, "notes": ["The force constants are from frozen waves at 7 distinct wavevectors, on a superlattice that is at least 11 Å across.", "The LO–TO splitting is from Born charges and ε∞ found by perturbation theory with r²SCAN.", "The optical frequencies at Γ are without the shift of the longitudinal modes.", "The sums over the modes are given whether or not the crystal survives to each temperature, and leave out anharmonicity and thermal expansion.", "An instability between the calculated wavevectors could be missed, as could a weak one to a uniform strain.", "The Debye temperature is that of a Debye spectrum with the same mean frequency, and can lie far from the usual one, which rests on the sound waves.", "The dispersion's lines are in the reciprocal axes of the conventional cell, and run from Γ up to the wave that doubles the primitive cell. A point with * is interpolated, which is least sure for the lowest branches, and can make a real mode imaginary. At ζ = 0 the longitudinal modes have their shift for that direction.", "The remaining notes are on the crystal's structure and ground state.", "The gap in r²SCAN is typically 20 to 30% too narrow, by our tests."], "structure": {"origin_choice": 2, "cell": {"a": 3.938, "c": 8.88}, "sites": [["Y", "2c", 0.25, 0.25, 0.3783], ["Zn", "2a", 0.75, 0.25, 0], ["As", "2c", 0.25, 0.25, 0.8197], ["O", "2b", 0.75, 0.25, 0.5]], "relaxed_in": "r²SCAN", "starting_structure": "a calculated one from the Materials Project"}, "values": {"has_imaginary_modes": false, "highest_frequency_cm-1": 580, "optical_frequencies_at_gamma_cm-1": [52, 52, 101, 101, 103, 123, 151, 151, 158, 158, 190, 190, 197, 227, 233, 348, 361, 361, 454, 507, 507], "highest_longitudinal_frequency_at_gamma_cm-1": 560, "frequencies_at_zone_boundary_cm-1": {"Z": [32, 32, 36, 36, 76, 85, 106, 106, 123, 151, 151, 156, 156, 189, 189, 201, 233, 249, 347, 362, 362, 507, 507, 560], "M": [59, 59, 105, 105, 126, 126, 132, 132, 158, 158, 179, 179, 186, 186, 224, 224, 258, 258, 331, 331, 333, 333, 580, 580], "A": [64, 64, 105, 105, 126, 126, 138, 138, 156, 156, 178, 178, 187, 187, 226, 226, 256, 256, 331, 331, 334, 334, 577, 577], "X": [71, 71, 73, 73, 108, 108, 132, 132, 136, 136, 170, 170, 190, 190, 205, 205, 241, 241, 372, 372, 441, 441, 507, 507], "R": [72, 72, 73, 73, 102, 102, 132, 132, 136, 136, 171, 171, 193, 193, 204, 204, 240, 240, 366, 366, 441, 441, 513, 513]}, "dispersion_cm-1": {"(ζ, 0, 0)": {"ζ = 0": [0, 0, 0, 52, 60, 101, 101, 103, 123, 151, 159, 159, 186, 190, 190, 197, 227, 233, 348, 361, 441, 454, 507, 507], "ζ = 1/8*": [24, 26, 51, 64, 71, 98, 102, 115, 122, 153, 156, 172, 189, 190, 191, 196, 224, 227, 348, 367, 439, 452, 502, 511], "ζ = 1/4*": [43, 51, 76, 89, 92, 100, 100, 124, 133, 150, 157, 185, 188, 193, 196, 199, 222, 224, 350, 385, 413, 473, 489, 516], "ζ = 3/8*": [56, 70, 77, 89, 94, 114, 114, 132, 138, 143, 163, 179, 188, 190, 202, 206, 233, 235, 358, 391, 411, 468, 493, 515], "ζ = 1/2": [71, 71, 73, 73, 108, 108, 132, 132, 136, 136, 170, 170, 190, 190, 205, 205, 241, 241, 372, 372, 441, 441, 507, 507]}, "(ζ, ζ, 0)": {"ζ = 0": [0, 0, 0, 52, 60, 101, 101, 103, 123, 151, 159, 159, 186, 190, 190, 197, 227, 233, 348, 361, 441, 454, 507, 507], "ζ = 1/8*": [32, 45, 61, 61, 92, 94, 112, 117, 118, 158, 163, 175, 186, 191, 195, 196, 222, 224, 344, 360, 429, 472, 488, 522], "ζ = 1/4*": [62, 65, 88, 89, 100, 112, 122, 128, 131, 165, 171, 182, 186, 187, 206, 211, 221, 234, 336, 354, 393, 435, 527, 549], "ζ = 3/8*": [61, 63, 105, 110, 113, 120, 121, 129, 151, 161, 180, 180, 182, 186, 218, 223, 244, 251, 330, 342, 356, 366, 567, 571], "ζ = 1/2": [59, 59, 105, 105, 126, 126, 132, 132, 158, 158, 179, 179, 186, 186, 224, 224, 258, 258, 331, 331, 333, 333, 580, 580]}, "(0, 0, ζ)": {"ζ = 0": [0, 0, 0, 52, 52, 101, 101, 121, 123, 151, 151, 159, 159, 190, 190, 197, 233, 249, 348, 361, 361, 507, 507, 560], "ζ = 1/8*": [9, 9, 21, 51, 51, 102, 102, 118, 123, 151, 151, 158, 158, 189, 189, 198, 233, 249, 348, 361, 361, 507, 507, 560], "ζ = 1/4*": [18, 18, 42, 47, 47, 104, 104, 110, 123, 151, 151, 157, 157, 189, 189, 199, 233, 249, 347, 361, 361, 507, 507, 560], "ζ = 3/8*": [26, 26, 41, 41, 62, 97, 105, 105, 123, 151, 151, 157, 157, 189, 189, 200, 233, 249, 347, 362, 362, 507, 507, 560], "ζ = 1/2": [32, 32, 36, 36, 76, 85, 106, 106, 123, 151, 151, 156, 156, 189, 189, 201, 233, 249, 347, 362, 362, 507, 507, 560]}}, "density_of_states": {"bin_width_cm-1": 40, "percent_of_modes": [1, 11, 15, 15, 19, 11, 3, 0, 6, 5, 3, 2, 3, 4, 1]}, "mean_frequency_cm-1": 218, "mean_frequency_by_element_cm-1": {"Y": 168, "Zn": 136, "As": 151, "O": 418}, "debye_temperature_of_the_mean_frequency_K": 419, "widest_gap_cm-1": 71, "branch_groups": [{"branches": 18, "range_cm-1": [0, 258], "kinetic_energy_percent": {"Zn": 33, "As": 33, "Y": 32}}, {"branches": 6, "range_cm-1": [329, 580], "kinetic_energy_percent": {"O": 95}}], "zero_point_energy_meV_per_atom": 40.6, "vibrational_free_energy_meV_per_atom": {"50 K": 40, "100 K": 37, "200 K": 20, "298 K": -6, "600 K": -129, "1000 K": -349}, "vibrational_entropy_J_per_K_mol_atoms": {"50 K": 3.1, "100 K": 9.9, "200 K": 21.6, "298 K": 30.1, "600 K": 46.4, "1000 K": 58.9}, "isochoric_heat_capacity_J_per_K_mol_atoms": {"50 K": 6.3, "100 K": 13.5, "200 K": 19.9, "298 K": 22.2, "600 K": 24.2, "1000 K": 24.7}, "isochoric_specific_heat_at_298_K_J_per_g_K": 0.363, "mean_on_site_force_constant_N_per_m": {"Y": 181, "Zn": 83, "As": 115, "O": 175}, "rms_displacement_along_one_axis_at_298_K_Å": {"Y": 0.079, "Zn": 0.108, "As": 0.095, "O": 0.082}, "rms_displacement_along_one_axis_at_0_K_Å": {"Y": 0.038, "Zn": 0.048, "As": 0.043, "O": 0.054}, "rms_displacement_by_axis_at_298_K_Å": {"Y": {"c": 0.084, "perpendicular to c": 0.077}, "Zn": {"c": 0.121, "perpendicular to c": 0.101}, "As": {"c": 0.091, "perpendicular to c": 0.097}, "O": {"c": 0.093, "perpendicular to c": 0.075}}}, "ground_state": {"method": "r²SCAN", "program": "dft", "energy_above_hull_meV_per_atom": 0, "magnetic_order": "none"}, "notes_on_the_results": {"notes": ["The zone's boundary is listed only where a wave doubles the cell. The softest mode there has 81% of its kinetic energy on Y and 12% on O, and moves the atoms mostly perpendicular to c."]}, "run_times": {"this_property": ["r²SCAN single point, 9 runs (8 atoms, 256 k-points): 16 to 80 s each on 4 vCPUs (AMD EPYC), summing to 8.4 min.", "r²SCAN single point, 22 runs: from 12 s (16 atoms, 128 k-points) to 47 s (32 atoms, 64 k-points) on 16 vCPUs (AMD EPYC), summing to 9.7 min.", "r²SCAN DFPT permittivity and Born charges with their ground state (8 atoms, 100 k-points, 500-point k-mesh for the density and further k-points of its own for the field's response): 3.7 min on 4 vCPUs (AMD EPYC).", "phonopy, phonon spectrum and thermal properties from given force constants (8 atoms): 2 s on 4 vCPUs (Intel Xeon).", "phonopy, phonon density of states from given force constants (8 atoms): 1 s on 4 vCPUs (Intel Xeon).", "phonopy, phonon dispersion from given force constants (8 atoms): 1 s on 4 vCPUs (Intel Xeon).", "Together these used 3.4 vCPU-hours."]}}